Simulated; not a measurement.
{"film": "Co", "face": "Co(0001)", "precursor": "Co(acac)3", "co_reactants": ["CH3CH(CH3)OH"], "abbreviations": {"Hacac": "acetylacetone (enol), C5H8O2", "acac": "acetylacetonate, C5H7O2"}, "about": "A calculated cycle of thermal atomic layer deposition (ALD), in growth on one face of the film itself, so it says nothing of nucleation on another material. Its values are calculated, and use a measurement only where they say so. The precursor and the process may never have been tried, and volatility wasn't calculated. * marks an adsorbed species, (g) a gas and (s) a solid. Formulas show which atoms are joined, and no multiple bonds.", "caveat": "In rev-vdW-DF2's tests of this slab with Cl, CO and an adatom, a finer k-mesh than the energies' moved an energy of adsorption by up to 0.02 eV (1.2%), a wider cell (where the site was the same) by 0.01 eV (0.7%), and more held layers by 0.02 eV (0.9%), where the percentages are of those energies' mean size. r²SCAN+rVV10 makes the clean slab a stronger magnet than rev-vdW-DF2 does (1.80 μB an atom against 1.67), and can stand apart on it: counted from CH₄ and H₂, it puts a C atom 0.67 eV higher, against at most 0.13 on the pure metals without spin.", "series": ["Thermal ALD on Co(0001) with CH3CH(CH3)OH, in which the metal's precursor changes", "Thermal ALD on Co(0001) from Co(acac)3, in which the co-reactant changes", "Thermal ALD from Co(acac)3 and CH3CH(CH3)OH, in which the film or its face changes"], "conditions": "Co(acac)3 at 10 Pa for 2 s, then CH3CH(CH3)OH at 100 Pa for 10 s, each followed by 5 s in vacuum.", "method": {"slab": "The slab was cut from the crystal at rev-vdW-DF2's lattice (a = 2.478, c = 4.003 Å), and is 6.0 Å thick, with its lowest 50% of atoms held. It's a magnet in rev-vdW-DF2, with up to 1.7 μB on an atom, and the learned potentials that proposed its structures take no spin.", "dft": "Plane-wave PAW DFT in our DFT code. Each adsorbed fragment and each step was calculated alone on a slab about 11 to 14 Å wide. Learned potentials proposed poses and paths, and rev-vdW-DF2 gave the structures and the adsorbates' harmonic vibrations. r²SCAN+rVV10, optB88-vdW and RPBE are single points on those. optB88-vdW is close kin to rev-vdW-DF2, so their agreement shows little. RPBE has no dispersion, and can leave a molecule unbound on those structures, which acts as a false barrier to its landing, so its kinetics means little for bulky precursors.", "network": "The steps were listed by rule: the loss of each ligand, the scissions of small fragments, chosen transfers of H and of ligands, and the ways to volatile products. A step outside that list may be faster. A metal complex or silane that any of our cycles doses is taken only in the pose in which it lands, even where a step makes it on the face. Some have a form that is lower by 0.2 to about 2 eV, so such a step can be far too slow. A larger ligand breaks down only by the one or two routes that a rough search with the learned potential PET-MAD found easiest, and takes H in one order. That choice matters: for one Ru precursor, adding other cycles' carbon fragments cut the growth 7 to 600 times, and the precursor's own deposition thousands of times.", "rates": "Harmonic transition-state theory, on the adsorbates' own modes less a saddle's lowest, with those under 50 cm⁻¹ raised to that, and ideal gases with their full entropy. There's no tunnelling, and equivalent paths count once. Diffusion and a molecule's landing in its adsorbed state are assumed to have no barrier. An atom joins or leaves a solid, with no barrier, as a bare adatom. On a flat face a lone one usually lies well above the solid, so the last ligand may leave more easily at a real step or island. A metal atom can also do so with one of the face's O, as at a kink, and in a further run with one halogen. Either can give etching, which may or may not be real. Where DFT's layers of a compound film's own elements, or of Al or Zn, gather into islands, atoms also pass straight between those and the solids, which can speed etching as well as growth, though a step's values are a lone adatom's. Other atoms first have to leave theirs.", "simulation": "Our own mean-field rate equations, with 15 sites a nm² and nothing fitted to measurements, ran from the clean face for up to 100 cycles. Residues can go on building up for thousands, so even a growth that isn't marked as still changing may later fall, or stop. By-products never return, one with a metal, Si or B but no C or H leaves no faster than its vapour pressure in that functional allows (where it isn't also a reactant, and the calculated solids and 100 Pa of O2 can make it up; RPBE's is often many powers of ten above the others', and can give false etching), and the face keeps its structure. In a cycle, residues stay on top and block the face, and a solid that their chemical potentials favour is only noted. The precursor was also run by itself, on the steps that all its cycles on this face share, and once more with its metal's carbides, nitrides, oxides and phosphides free to grow and one atomic layer of the film within reach. Any carbon of its own can also become graphite, with no barrier, in a third such run, and in no other. In those three its own O, and its N except on a nitride, are crowded as its other fragments are. No other solid has a surface of its own, so the model can miss the growth of an oxide that ends a real window. The cycles ended sooner only where they repeated exactly, or were very slow to integrate. Any others are marked as still changing if their deposit varied by over 5% plus 0.005 atoms a nm² in the last 30, unless they swing. A swing's mean can depend on the time steps. Bare foreign adatoms that are under 1e-20 a site name no solid, unless the face also holds islands of them, or bare carbon chains.", "crowding": "A fragment's binding weakens as in DFT's layers of it, or of one with the same two or more atoms other than H, and steeply beyond the densest, which a small cell can make too sharp for a large ligand. Any other, and NH3, is raised by the layer's spreading pressure times its van der Waals footprint, and if it's volatile by at most its binding. Any attraction in DFT's layers is left out, unless single atoms gather into islands. A gas with a calculated vapour pressure counts as volatile above 1e-4 Pa, a sharp switch that can itself start or stop the growth. Only this cycle's own layers lend their curves, so another cycle on this face may crowd the same fragment differently. A molecule that may lie on top of the layer takes almost no room, so one that evaporates slowly can pile up past a layer. A metal complex's saddle is raised as its reactants are, and any other by the mean of its two sides. There are no hydrogen bonds between unlike species, so NH3 and H2O are hindered too much. In 5678 of our rev-vdW-DF2 calculations of a fragment or a saddle in a layer of another, made after this rule was chosen, the mean rise was 0.52 eV, and 0.80 eV by this rule, whose mean error was 0.50 eV (77% of the rises' mean size). 40% of those layers were of O, CO, Cl or F, and 75% on pure metals. A full layer can jam, since a step's products need their whole size in it, which can give a false lack of growth. Growth can be very sensitive to those sizes: making one residue 7% smaller cut one cycle's a hundredfold, and giving fragments that differ only in H their own sizes, in place of one, moved some onsets by over 200 K, in several functionals alike. The model also assumes that H crowds only H, that bare metal atoms crowd only each other, that a co-reactant's own O, N, halogen, Si, B, Al or Zn species crowd only each other (but for O beside a halide or oxide precursor), and that all the rest crowd each other. In DFT's layers those groups do crowd each other. The assumption stands in for a real layer's defects and for reactions on top of it, so the groups' amounts can add up to more than a real face holds. One further run has a single group. Where a layer was calculated in two cells, and its lone fragment binds more strongly in the wider one than in the narrower, that gain is left out, as is any smaller repulsion."}, "checks_against_measurements": ["This model missed our pass mark against published processes (70% of each outcome right, and temperatures within 50 K, better than guessing their median and 75% in order). So did an earlier version, whose cases guided its changes. It ran at its own doses, on flat faces, and is fitted to no case, but wasn't built blind to any. Growth counted, self-limited or not, at any temperature that the paper tried, unless one foreign solid stayed favoured. The figures are rev-vdW-DF2's. Its new cases are too few for a pass. Of 6 processes that grew the metal, it grew it in 3, but all of those are just old cases with one more dose. In 6 that grew an oxide or a nitride, it grew no metal, but nothing else either. For 7 precursors, its temperatures of decomposition were a mean 219 K from the published ones (42% of the absolute temperature; +162 K with its sign), or 120 K (23%; +40 K) if their carbon can become graphite, against 85 K for guessing their median. Many of the published ones are only upper bounds, and one is disputed. On the old cases, which are no test of the changes, it grew the metal in 19 of the 24 that did (RPBE in 4, and rev-vdW-DF2 in 2 if every adsorbate crowds every other), and wrongly in 3 of the 11 that didn't. It was off by 78 K (16%; +58 K) in 18 lowest reported temperatures of growth, against 47 K for guessing, and by 267 K (50%; +255 K) in 8 of decomposition, or 126 K (24%; +37 K) with graphite, against 86 K. Temperatures outside 50 to 650 °C count as those ends, and without graphite 9 of the 15 precursors didn't decompose below 650 °C. Most of the processes that grew the metal burn the ligands of Ru, Rh or Ir, and none confirms the model's growth from a chloride, or of a silicide or an aluminide.", "The model also missed our pass mark on published processes for Co, Cu, Ni, Pt, W and four nitrides, with no silicide or aluminide among them. They were listed beforehand, but the model was then changed after runs on closely related cycles, and a few weren't calculated. In rev-vdW-DF2 it grew the metal in 13 of 15 that did (7 if every adsorbate crowds every other, and 4 in RPBE), though two of those were only a Cu precursor's own decomposition. The count stayed at 13 until more of nitrogen's steps were added, which made it 14, but that came after these results had been seen, so the gain is no test. It grew the metal in just 2 of 12 more that had been set aside as poorer tests. It grew a conducting nitride in 2 of 10 that did, and only from 450 °C. Of 28 that gave an oxide, another nitride or nothing, it wrongly grew the conductor in 11 (4 with that crowding), and nothing in 14. With O₂ or O₃ as the only co-reactant, all 12 processes of Co, Cu, Ni and W really gave oxides, but it gave the metal in 7. It was off by a mean 122 K (23% of the absolute temperature; +89 K with its sign) in 11 lowest reported temperatures of growth, most of all on the nitrides, against 79 K for guessing their median. In 11 temperatures of decomposition, many only bounds and none on Cu or Ni, it was off by 264 K (51%; +264 K), or 135 K (26%; +84 K) with graphite, against 66 K. Those figures count as 650 °C the 2 that didn't grow below that, and the 7 that didn't decompose (1 with graphite).", "Against the tabulated enthalpies of 26 whole reactions of 12 precursors (halides, carbonyls and RuO₄), for each molecule of precursor, the mean absolute error was 1.57 eV (47% of the mean size) in rev-vdW-DF2, 1.59 (47%) in r²SCAN+rVV10, 1.94 (57%) in optB88-vdW and 1.76 (52%) in RPBE. Every one was too far uphill in every method, so the methods' spread doesn't show this error. VASP repeated three of them in all but RPBE, and was a further 0.05 to 0.36 eV uphill (2% to 13% of the error). In rev-vdW-DF2, 93 differences between them of over 0.3 eV (5.1 on average) were 15% off, and 95% had the right sign. So rev-vdW-DF2 missed our pass mark (0.5 eV and 15%). For 3 that burn two precursors' ligands, the mean absolute error was 5.53 eV (8.9% of the mean size) in rev-vdW-DF2, 4.46 (7.1%) in r²SCAN+rVV10, 5.67 (9.1%) in optB88-vdW and 4.88 (7.8%) in RPBE. So rev-vdW-DF2 missed our pass mark (the same).", "Against 15 barriers of small molecules on Ru, Rh, Ir and NiAl, derived from measurements (three are those of functionals that match molecular beams, one of them RPBE), the mean absolute error was 0.41 eV (46% of the mean size) in rev-vdW-DF2, 0.50 (55%) in r²SCAN+rVV10, 0.35 (39%) in optB88-vdW and 0.16 (18%) in RPBE. On average rev-vdW-DF2 put the 7 from the gas 0.56 eV (77%) too low, the 5 splittings on the surface 0.29 eV (31%) too low and the 3 recombinations 0.28 eV (22%) too high. In rev-vdW-DF2, 29 differences between them of over 0.2 eV (0.87 on average) were 58% off, and 86% had the right sign. So rev-vdW-DF2 missed our pass mark (0.2 eV and 25%, with differences under 50% off and 85% right in sign). RPBE met it. Trends between faces are barely tested. No measured case had a halogen, a precursor or a large ligand, or was on Mo or a silicide.", "Against 9 binding energies of H, O and small molecules on Ru, Rh and Ir, derived from measurements, the mean absolute error was 0.33 eV (29% of the mean size) in rev-vdW-DF2, 0.49 (43%) in r²SCAN+rVV10, 0.33 (29%) in optB88-vdW and 0.29 (25%) in RPBE. In rev-vdW-DF2, all of them were too strong. RPBE's error is mostly that of NH₃ and two alkanes, which it binds too weakly or not at all. In rev-vdW-DF2, 7 differences between them of over 0.2 eV (0.61 on average) were 25% off, and 100% had the right sign. So rev-vdW-DF2 missed our pass mark (0.2 eV and 25%, with differences under 50% off and 85% right in sign). Trends between faces are barely tested. No measured case had a halogen, a precursor or a large ligand, or was on Mo or a compound."], "this_network": {"fragments": 73, "steps": {"with a saddle": 93, "with no saddle on their lowest proposed path": 4, "with an estimated top": 6}, "layers": 11}, "how_steps_are_given": "Each functional's list is the reaction energy and the barrier (electronic, in eV), and log10 of the rate constant per second at 200, 300 and 400 °C. All are for the bare face, and count from reactants that lie apart, so crowding changes them. A rate is the constant times each reactant's coverage, and a landing's is for one site at its dose's pressure. The bonds and the prefactor are rev-vdW-DF2's, and the prefactor goes with the electronic barrier at 300 °C. The lists of fastest steps rank only scissions, chosen transfers and desorption, and not additions or most other reverse steps, which may be faster.", "cycle": {"simulation": "rev-vdW-DF2's at 400 °C", "outcome": "no growth of Co, with solid C favoured", "route": "A closed route for one unit of film, which doesn't run at any useful rate. It's pieced together from the commonest steps in any of that simulation's cycles, with a preference for taking up a co-reactant and for ordinary by-products.", "net": {"reaction": "Co(acac)3(g) + 3/2 CH3CH(CH3)OH(g) → Co(s) + 3 Hacac(g) + 3/2 CH3C(CH3)O(g)", "electronic energy, and free energy at 200, 300 and 400 °C with each gas at 1 bar, in eV": {"rev-vdW-DF2": [1.03, -1.14, -1.54, -1.93], "r²SCAN+rVV10": [1.67, -0.5, -0.9, -1.3], "optB88-vdW": [1.4, -0.78, -1.17, -1.57], "RPBE": [0.08, -2.09, -2.49, -2.88]}, "agreement": "The functionals agree on the sign at 300 °C, where they differ by up to 1.59 eV, or 104% of its mean size.", "by_other_methods": {"about": "Enthalpy at 298 K, partly from measurement. The gases and the solid's free atoms are in each method, in Gaussians, with rev-vdW-DF2's vibrations. The atoms condense by their elements' measured enthalpies of sublimation (CRC Handbook, 2000), and a compound forms from its elements in rev-vdW-DF2. It has no spin–orbit coupling, whose lowering of a heavy atom would put deposition further downhill. No rate or simulation uses it. Against the tabulated enthalpies of 12 reductions of gaseous halides and oxides by H₂, the mean absolute error was 0.46 eV (20% of the mean size) in ωB97M-V, 0.55 (23%) in ωB97M(2) and 0.35 (15%) in CCSD(T). So ωB97M-V missed our pass mark (0.5 eV and 15%). On the 26 reactions by which the slabs' methods were checked, the mean absolute error was 0.72 eV (21% of the mean size) in ωB97M-V, 0.85 (25%) in ωB97M(2) and 0.32 (9.4%) in CCSD(T). On the 3 that burn ligands, the mean absolute error was 1.68 eV (2.7% of the mean size) in ωB97M-V, 1.68 (2.7%) in ωB97M(2) and 0.32 (2.1%) in CCSD(T) (on the 1 that gave a value). No scored case had Rh or Ir. The double hybrid ωB97M(2) can break down on Ni and Co complexes: it gives 4.0 eV for Ni(CO)4 → Ni + 4 CO, over twice CCSD(T)'s 1.9. No scored case had Co.", "enthalpy_at_25_°C_eV": {"ωB97M-V": 0.56, "ωB97M(2)": 1.56}}}, "doses": [{"dose": "Co(acac)3", "sum": "Co(acac)3(g) + 3 CHCC* → Co(s) + 3 Hacac(g) + 9 C*", "steps": [{"step": "Co(acac)3(g) → Co(acac)3*", "rev-vdW-DF2": [-2.61, 0.0, 3.6, 3.6, 3.6], "r²SCAN+rVV10": [-3.41, 0.0, 3.6, 3.6, 3.6], "optB88-vdW": [-2.55, 0.0, 3.6, 3.6, 3.6], "RPBE": [1.96, 1.96, -24.6, -21.2, -18.7]}, {"step": "Co(acac)3* → Co(acac)2* + acac*", "note": "Its lowest proposed path only rose, with no saddle, so the barrier is a lower bound for that path.", "rev-vdW-DF2": [-0.54, 0.28, 9.9, 10.4, 10.7], "r²SCAN+rVV10": [-0.17, 0.4, 8.6, 9.3, 9.8], "optB88-vdW": [-0.4, 0.27, 10.0, 10.5, 10.8], "RPBE": [-0.06, 0.15, 11.2, 11.5, 11.7], "log10_prefactor": 12.8}, {"step": "Co(acac)2* → Co(CH3C(O)CHC(CH2)O)(acac)* + H*", "rev-vdW-DF2": [-0.37, 0.32, 10.5, 10.9, 11.2], "r²SCAN+rVV10": [-0.37, 0.38, 9.9, 10.4, 10.7], "optB88-vdW": [-0.29, 0.43, 9.4, 10.0, 10.4], "RPBE": [-0.11, 0.6, 7.6, 8.5, 9.1], "bonds_at_the_saddle": "C–H 1.46 Å", "log10_prefactor": 13.7}, {"step": "Co(CH3C(O)CHC(CH2)O)(acac)* → Co(acac)* + CH3C(O)CHC(CH2)O*", "note": "Its lowest proposed path only rose, with no saddle, so the barrier is a lower bound for that path.", "rev-vdW-DF2": [0.42, 0.75, 6.0, 7.2, 8.1], "r²SCAN+rVV10": [0.27, 0.29, 10.9, 11.3, 11.6], "optB88-vdW": [0.57, 0.84, 5.0, 6.5, 7.5], "RPBE": [0.26, 0.73, 6.1, 7.4, 8.2], "log10_prefactor": 13.8}, {"step": "Co(acac)* → Co* + acac*", "rev-vdW-DF2": [0.09, 0.54, 6.2, 7.2, 8.0], "r²SCAN+rVV10": [-0.03, 0.57, 5.8, 6.9, 7.7], "optB88-vdW": [0.08, 0.52, 6.4, 7.4, 8.1], "RPBE": [0.09, 0.63, 5.3, 6.5, 7.3], "bonds_at_the_saddle": "Co–O 2.71 Å", "log10_prefactor": 12.0}, {"step": "CHCC* → C2* + CH*", "times": "3", "rev-vdW-DF2": [0.15, 1.06, 1.6, 3.6, 4.9], "r²SCAN+rVV10": [0.31, 1.14, 0.8, 2.8, 4.3], "optB88-vdW": [0.1, 1.03, 1.9, 3.8, 5.1], "RPBE": [0.17, 1.09, 1.3, 3.3, 4.7], "bonds_at_the_saddle": "C–C 2.19 Å", "log10_prefactor": 12.9}, {"step": "C2* → 2 C*", "times": "3", "rev-vdW-DF2": [0.29, 1.45, -2.0, 0.7, 2.5], "r²SCAN+rVV10": [1.29, 2.15, -9.4, -5.5, -2.7], "optB88-vdW": [0.31, 1.49, -2.4, 0.3, 2.2], "RPBE": [0.58, 1.64, -4.0, -1.0, 1.1], "bonds_at_the_saddle": "C–C 1.90 Å", "log10_prefactor": 13.4}, {"step": "CH* → C* + H*", "times": "3", "rev-vdW-DF2": [0.28, 1.03, 3.3, 5.1, 6.3], "r²SCAN+rVV10": [0.4, 1.22, 1.3, 3.4, 4.9], "optB88-vdW": [0.33, 1.09, 2.7, 4.5, 5.9], "RPBE": [0.44, 1.2, 1.6, 3.6, 5.1], "bonds_at_the_saddle": "C–H 1.66 Å", "log10_prefactor": 14.2}, {"step": "CH3C(O)CHC(CH2)O* + H* → acac*", "rev-vdW-DF2": [0.12, 0.96, 3.3, 5.2, 6.5], "r²SCAN+rVV10": [0.06, 0.99, 3.1, 5.0, 6.3], "optB88-vdW": [0.0, 0.94, 3.6, 5.4, 6.7], "RPBE": [-0.15, 0.87, 4.3, 6.0, 7.2], "bonds_at_the_saddle": "C–H 1.54 Å", "log10_prefactor": 13.7}, {"step": "acac* + H* → Hacac*", "times": "3", "rev-vdW-DF2": [0.69, 1.42, -0.6, 2.0, 3.8], "r²SCAN+rVV10": [0.98, 1.78, -4.5, -1.2, 1.1], "optB88-vdW": [0.68, 1.42, -0.6, 2.0, 3.8], "RPBE": [0.6, 1.35, 0.1, 2.6, 4.3], "bonds_at_the_saddle": "O–H 1.31 Å", "log10_prefactor": 14.5}, {"step": "Hacac* → Hacac(g)", "times": "3", "rev-vdW-DF2": [1.14, 1.14, 7.3, 9.3, 10.7], "r²SCAN+rVV10": [1.33, 1.33, 5.3, 7.6, 9.3], "optB88-vdW": [1.13, 1.13, 7.4, 9.4, 10.8], "RPBE": [-0.82, 0.0, 13.0, 13.1, 13.1], "log10_prefactor": 19.3}, {"step": "Co* → Co(s)", "reaction_energy_eV": {"rev-vdW-DF2": -1.03, "r²SCAN+rVV10": -0.95, "optB88-vdW": -0.98, "RPBE": -0.94}}]}, {"dose": "CH3CH(CH3)OH", "sum": "3/2 CH3CH(CH3)OH(g) + 9 C* → 3/2 CH3C(CH3)O(g) + 3 CHCC*", "steps": [{"step": "CH3CH(CH3)OH(g) → CH3CH(CH3)OH*", "times": "3/2", "rev-vdW-DF2": [-0.7, 0.0, 5.0, 5.0, 4.9], "r²SCAN+rVV10": [-0.85, 0.0, 5.0, 5.0, 4.9], "optB88-vdW": [-0.78, 0.0, 5.0, 5.0, 4.9], "RPBE": [0.08, 0.08, 0.0, 0.4, 0.7]}, {"step": "CH3CH(CH3)OH* → CH3CH(CH3)O* + H*", "times": "3/2", "rev-vdW-DF2": [-0.89, 0.73, 6.9, 8.0, 8.7], "r²SCAN+rVV10": [-1.15, 0.71, 7.1, 8.1, 8.9], "optB88-vdW": [-0.87, 0.78, 6.4, 7.6, 8.4], "RPBE": [-0.53, 0.96, 4.5, 6.0, 7.0], "bonds_at_the_saddle": "O–H 1.26 Å", "log10_prefactor": 14.4}, {"step": "CH3CH(CH3)O* → CH3C(CH3)O* + H*", "times": "3/2", "rev-vdW-DF2": [0.31, 0.87, 5.4, 6.7, 7.7], "r²SCAN+rVV10": [0.34, 0.99, 4.1, 5.6, 6.7], "optB88-vdW": [0.4, 0.98, 4.2, 5.8, 6.9], "RPBE": [0.58, 1.12, 2.7, 4.5, 5.8], "bonds_at_the_saddle": "C–H 1.57 Å", "log10_prefactor": 14.3}, {"step": "CH3C(CH3)O* → CH3C(CH3)O(g)", "times": "3/2", "rev-vdW-DF2": [0.92, 0.92, 9.0, 10.6, 11.7], "r²SCAN+rVV10": [1.22, 1.22, 5.8, 7.9, 9.4], "optB88-vdW": [0.93, 0.93, 8.8, 10.5, 11.6], "RPBE": [-0.34, 0.0, 13.0, 13.1, 13.1], "log10_prefactor": 18.7}, {"step": "C* + H* → CH*", "times": "3", "rev-vdW-DF2": [-0.28, 0.75, 5.6, 7.0, 8.0], "r²SCAN+rVV10": [-0.4, 0.82, 4.9, 6.4, 7.5], "optB88-vdW": [-0.33, 0.76, 5.5, 7.0, 8.0], "RPBE": [-0.44, 0.75, 5.6, 7.0, 8.0], "bonds_at_the_saddle": "C–H 1.66 Å", "log10_prefactor": 13.7}, {"step": "2 C* → C2*", "times": "3", "rev-vdW-DF2": [-0.29, 1.16, 1.1, 3.2, 4.8], "r²SCAN+rVV10": [-1.29, 0.87, 4.3, 5.9, 7.0], "optB88-vdW": [-0.31, 1.18, 0.9, 3.1, 4.6], "RPBE": [-0.58, 1.06, 2.2, 4.2, 5.5], "bonds_at_the_saddle": "C–C 1.90 Å", "log10_prefactor": 13.5}, {"step": "C2* + CH* → CHCC*", "times": "3", "rev-vdW-DF2": [-0.15, 0.91, 3.1, 4.8, 6.0], "r²SCAN+rVV10": [-0.31, 0.83, 3.9, 5.5, 6.6], "optB88-vdW": [-0.1, 0.93, 2.9, 4.6, 5.9], "RPBE": [-0.17, 0.92, 3.0, 4.7, 5.9], "bonds_at_the_saddle": "C–C 2.19 Å", "log10_prefactor": 12.8}]}]}, "competing_reactions": {"fastest_steps_of_each_reactant_and_ligand": {"Co(acac)3*": [{"step": "Co(acac)3* → Co(CH3C(O)CHC(CH2)O)(acac)2* + H*, with no saddle by assumption", "note": "Many starts of Co(acac)3* fell apart as they relaxed on the learned potential PET-MAD, so the simulation lets it split and rejoin with no saddle, beside any path that has one. DFT didn't test that.", "reaction_energy_eV": {"rev-vdW-DF2": -0.24, "r²SCAN+rVV10": -0.44, "optB88-vdW": -0.18, "RPBE": -0.1}}, {"step": "Co(acac)3* → Co(acac)2* + acac*", "values": "as above"}, {"step": "Co(acac)3* → Co(CH3C(O)CHC(CH2)O)(acac)2* + H*", "rev-vdW-DF2": [-0.24, 0.61, 7.1, 8.0, 8.7], "r²SCAN+rVV10": [-0.44, 0.97, 3.2, 4.8, 6.0], "optB88-vdW": [-0.18, 0.68, 6.4, 7.5, 8.2], "RPBE": [-0.1, 0.85, 4.5, 5.9, 6.9], "bonds_at_the_saddle": "C–H 1.46 Å", "log10_prefactor": 13.4}, {"step": "Co(acac)3* → Co(acac)3(g)", "rev-vdW-DF2": [2.61, 2.61, -7.3, -2.3, 1.2], "r²SCAN+rVV10": [3.41, 3.41, -15.9, -9.4, -4.8], "optB88-vdW": [2.55, 2.55, -6.7, -1.8, 1.6], "RPBE": [-1.96, 0.0, 13.0, 13.1, 13.1], "log10_prefactor": 20.6}], "CH3CH(CH3)OH*": [{"step": "CH3CH(CH3)OH* → CH3CH(CH3)OH(g)", "rev-vdW-DF2": [0.7, 0.7, 9.6, 10.7, 11.5], "r²SCAN+rVV10": [0.85, 0.85, 8.1, 9.5, 10.4], "optB88-vdW": [0.78, 0.78, 8.8, 10.1, 10.9], "RPBE": [-0.08, 0.0, 13.0, 13.1, 13.1], "log10_prefactor": 16.9}, {"step": "CH3CH(CH3)OH* → CH3CH(CH3)O* + H*", "values": "as above"}, {"step": "CH3CH(CH3)OH* → CH3CH(CH2)OH* + H*", "rev-vdW-DF2": [0.11, 0.86, 4.4, 5.7, 6.7], "r²SCAN+rVV10": [0.01, 0.95, 3.4, 4.9, 6.0], "optB88-vdW": [0.23, 0.96, 3.3, 4.8, 5.9], "RPBE": [0.54, 1.17, 1.0, 3.0, 4.3], "bonds_at_the_saddle": "C–H 1.54 Å", "log10_prefactor": 13.2}], "acac*": [{"step": "acac* → CH3C(O)CHC(CH2)O* + H*", "rev-vdW-DF2": [-0.12, 0.85, 5.8, 7.1, 8.1], "r²SCAN+rVV10": [-0.06, 0.93, 4.9, 6.4, 7.5], "optB88-vdW": [0.0, 0.94, 4.8, 6.3, 7.4], "RPBE": [0.15, 1.02, 3.9, 5.6, 6.8], "bonds_at_the_saddle": "C–H 1.54 Å", "log10_prefactor": 14.6}]}, "the_precursor_alone": {"about": "One dose and purge of the precursor on the clean face at 400 °C, in rev-vdW-DF2's simulation.", "gases_given_off_less_taken_up_per_nm2": {"H2(g)": 14, "CO(g)": 7.7, "Co(acac)3(g)": -1.3, "CO2(g)": 0.089}, "left_on_each_nm2": {"C*": 12, "C2*": 0.11}, "one_of_its_routes": "Co(acac)3(g) → Co(s) + 6 CO(g) + 21/2 H2(g) + 9 C*", "steps": [{"step": "Co(acac)3(g) → Co(acac)3*", "values": "as above"}, {"step": "Co(acac)3* → Co(acac)2* + acac*", "values": "as above"}, {"step": "Co(acac)2* → Co(CH3C(O)CHC(CH2)O)(acac)* + H*", "values": "as above"}, {"step": "Co(CH3C(O)CHC(CH2)O)(acac)* → Co(acac)* + CH3C(O)CHC(CH2)O*", "values": "as above"}, {"step": "Co(acac)* → Co(CH3C(O)CHC(CH2)O)* + H*", "rev-vdW-DF2": [-0.4, 0.44, 9.1, 9.8, 10.3], "r²SCAN+rVV10": [-0.47, 0.38, 9.8, 10.4, 10.8], "optB88-vdW": [-0.26, 0.45, 9.0, 9.7, 10.2], "RPBE": [-0.11, 0.32, 10.4, 10.9, 11.2], "bonds_at_the_saddle": "C–H 1.44 Å", "log10_prefactor": 13.7}, {"step": "Co(CH3C(O)CHC(CH2)O)* → Co* + CH3C(O)CHC(CH2)O*", "rev-vdW-DF2": [0.38, 0.68, 4.9, 6.2, 7.1], "r²SCAN+rVV10": [0.38, 0.38, 8.3, 9.0, 9.5], "optB88-vdW": [0.34, 0.62, 5.5, 6.7, 7.5], "RPBE": [0.35, 0.68, 4.8, 6.1, 7.0], "bonds_at_the_saddle": "Co–O 2.65 Å", "log10_prefactor": 12.1}, {"step": "acac* → CH3C(O)CHC(CH2)O* + H*", "values": "as above"}, {"step": "CH3C(O)CHC(CH2)O* → CH2C(O)CHC(CH2)O* + H*", "times": "3", "rev-vdW-DF2": [-0.13, 0.78, 6.0, 7.2, 8.1], "r²SCAN+rVV10": [-0.29, 0.96, 4.1, 5.7, 6.8], "optB88-vdW": [-0.01, 0.84, 5.4, 6.7, 7.7], "RPBE": [0.14, 0.9, 4.7, 6.2, 7.2], "bonds_at_the_saddle": "C–H 1.51 Å", "log10_prefactor": 14.1}, {"step": "CH2C(O)CHC(CH2)O* → CH2C(O)CHC(CH)O* + H*", "times": "3", "rev-vdW-DF2": [0.21, 0.79, 6.2, 7.5, 8.4], "r²SCAN+rVV10": [0.13, 0.98, 4.2, 5.8, 7.0], "optB88-vdW": [0.27, 0.86, 5.5, 6.9, 7.8], "RPBE": [0.32, 0.91, 4.9, 6.4, 7.5], "bonds_at_the_saddle": "C–H 1.76 Å", "log10_prefactor": 14.5}, {"step": "CH2C(O)CHC(CH)O* → CH2C(O)CHC(C)O* + H*", "times": "3", "rev-vdW-DF2": [0.07, 0.61, 7.7, 8.7, 9.4], "r²SCAN+rVV10": [0.25, 0.79, 5.8, 7.1, 8.0], "optB88-vdW": [0.12, 0.66, 7.1, 8.2, 9.0], "RPBE": [0.15, 0.7, 6.7, 7.8, 8.7], "bonds_at_the_saddle": "C–H 1.65 Å", "log10_prefactor": 14.0}, {"step": "CH2C(O)CHC(C)O* → CC(O)CHCO* + CH2*", "times": "3", "rev-vdW-DF2": [0.73, 0.98, 3.9, 5.6, 6.8], "r²SCAN+rVV10": [1.36, 1.36, -0.2, 2.2, 3.9], "optB88-vdW": [0.77, 1.02, 3.5, 5.2, 6.5], "RPBE": [0.57, 1.0, 3.7, 5.4, 6.6], "bonds_at_the_saddle": "C–C 2.04 Å", "log10_prefactor": 14.2}, {"step": "CC(O)CHCO* → OCCHCO* + C*", "times": "3", "rev-vdW-DF2": [-0.1, 0.62, 6.8, 7.9, 8.6], "r²SCAN+rVV10": [0.21, 0.81, 4.8, 6.2, 7.2], "optB88-vdW": [-0.12, 0.62, 6.8, 7.9, 8.6], "RPBE": [0.04, 0.74, 5.5, 6.8, 7.7], "bonds_at_the_saddle": "C–C 1.92 Å", "log10_prefactor": 13.3}, {"step": "OCCHCO* → CHCO* + CO*", "times": "3", "rev-vdW-DF2": [-0.78, 0.45, 9.2, 10.0, 10.6], "r²SCAN+rVV10": [-0.72, 0.51, 8.6, 9.5, 10.1], "optB88-vdW": [-0.73, 0.47, 8.9, 9.8, 10.4], "RPBE": [-0.91, 0.27, 11.1, 11.5, 11.9], "bonds_at_the_saddle": "C–C 1.73 Å", "log10_prefactor": 13.9}, {"step": "CHCO* → CO* + CH*", "times": "3", "rev-vdW-DF2": [-0.47, 0.44, 8.9, 9.7, 10.2], "r²SCAN+rVV10": [-0.01, 0.66, 6.5, 7.7, 8.5], "optB88-vdW": [-0.53, 0.42, 9.1, 9.8, 10.3], "RPBE": [-0.51, 0.37, 9.6, 10.3, 10.7], "bonds_at_the_saddle": "C–C 1.76 Å", "log10_prefactor": 13.5}, {"step": "CO* → CO(g)", "times": "6", "rev-vdW-DF2": [1.79, 1.79, -2.8, 0.4, 2.6], "r²SCAN+rVV10": [1.69, 1.69, -1.8, 1.2, 3.3], "optB88-vdW": [1.71, 1.71, -2.0, 1.0, 3.2], "RPBE": [1.22, 1.22, 3.2, 5.3, 6.8], "log10_prefactor": 16.1}, {"step": "CH2* → CH* + H*", "times": "3", "rev-vdW-DF2": [-0.38, 0.19, 11.6, 11.9, 12.1], "r²SCAN+rVV10": [-0.24, 0.37, 9.7, 10.3, 10.7], "optB88-vdW": [-0.37, 0.22, 11.3, 11.6, 11.8], "RPBE": [-0.31, 0.25, 11.0, 11.4, 11.6], "bonds_at_the_saddle": "C–H 1.58 Å", "log10_prefactor": 13.5}, {"step": "CH* → C* + H*", "times": "6", "values": "as above"}, {"step": "2 H* → H2*, with no saddle by assumption", "times": "21/2", "note": "Many starts of H2* fell apart as they relaxed on the learned potential PET-MAD, so the simulation lets it split and rejoin with no saddle, beside any path that has one. DFT didn't test that.", "reaction_energy_eV": {"rev-vdW-DF2": 0.81, "r²SCAN+rVV10": 0.94, "optB88-vdW": 0.78, "RPBE": 0.78}}, {"step": "H2* → H2(g)", "times": "21/2", "rev-vdW-DF2": [0.29, 0.29, 11.6, 12.0, 12.3], "r²SCAN+rVV10": [0.34, 0.34, 11.0, 11.6, 11.9], "optB88-vdW": [0.22, 0.22, 12.4, 12.7, 12.9], "RPBE": [0.02, 0.02, 13.0, 13.1, 13.1], "log10_prefactor": 14.6}, {"step": "Co* → Co(s)", "values": "as above"}]}, "by_thermodynamics": {"about": "Each reactant's most favourable overall reaction by itself or with the film, whatever its rate, among the calculated solids and this network's gases, by rev-vdW-DF2's free energy at 300 °C.", "Co(acac)3": {"reaction": "Co(acac)3(g) → Co(s) + 27/4 C(s) + 3 CO2(g) + 21/4 CH4(g)", "electronic energy, and free energy at 200, 300 and 400 °C with each gas at 1 bar, in eV": {"rev-vdW-DF2": [-3.37, -8.51, -9.47, -10.42], "r²SCAN+rVV10": [-2.88, -8.03, -8.99, -9.93], "optB88-vdW": [-3.19, -8.34, -9.3, -10.24], "RPBE": [-4.44, -9.58, -10.55, -11.49]}, "agreement": "The functionals agree on the sign at 300 °C, where they differ by up to 1.56 eV, or 16% of its mean size."}, "CH3CH(CH3)OH": {"reaction": "CH3CH(CH3)OH(g) → 1/2 C(s) + 1/2 CO2(g) + 2 CH4(g)", "electronic energy, and free energy at 200, 300 and 400 °C with each gas at 1 bar, in eV": {"rev-vdW-DF2": [-0.65, -1.7, -1.89, -2.07], "r²SCAN+rVV10": [-0.63, -1.68, -1.87, -2.05], "optB88-vdW": [-0.7, -1.75, -1.94, -2.12], "RPBE": [-0.94, -1.99, -2.18, -2.36]}, "agreement": "The functionals agree on the sign at 300 °C, where they differ by up to 0.31 eV, or 16% of its mean size."}}, "decomposition_in_the_gas": {"method": "Single points in Gaussian bases in our DFT code, on PBE0-D3(BJ) structures, for the single steps that a search with the learned potential OrbMol-v2 found likeliest. Saddles have transition-state theory's rates, and bonds that break without one a ceiling, from rejoining at every collision. The rates are for 10 Pa of the vapour in 100 Pa of N2, and are forward ones alone, so less is lost where the products rejoin. Surfaces, chains and routes of several steps aren't counted, and can be far faster. Against 5 measured rates of silanes' and aluminium alkyls' eliminations at high pressure, the rates were off by a mean factor of 18.1 in ωB97M-V, 19.8 in PBE0-D3(BJ) and 86.0 in r²SCAN-D4. As free-energy barriers, in ωB97M-V, 8 differences between them of over 0.2 eV (0.68 on average) were 29% off, and 100% had the right sign. So ωB97M-V missed our pass mark (tenfold, with differences under 50% off and 85% right in sign). No transition metal's rate was checked, nor the slowing at low pressure. These rates aren't in the simulation.", "Co(acac)3": {"fastest_at_400_°C": "Co(acac)3 → Co(acac)2 + acac", "doubts": ["Some of these results are doubtful; see the notes after them."], "log10 of a ceiling on the calculated channels' forward rate per second at 200, 300 and 400 °C": {"ωB97M-V": [3.7, 6.5, 6.8], "PBE0-D3(BJ)": [6.1, 6.8, 6.8], "r²SCAN-D4": [-4.1, 0.7, 4.1], "ωB97M(2)": [-4.9, 0.1, 3.5]}, "notes_on_the_results": {"doubts": ["The fastest channel, Co(acac)3 → Co(acac)2 + acac, needs a change of spin, so its real rate may be lower by many powers of ten."]}}, "CH3CH(CH3)OH": {"fastest_at_400_°C": "CH3CH(CH3)OH → CH3CHCH2 + H2O", "log10 of the calculated channels' forward rate per second at 200, 300 and 400 °C": {"ωB97M-V": [-16.1, -10.9, -7.3], "PBE0-D3(BJ)": [-15.7, -10.5, -6.9], "r²SCAN-D4": [-14.0, -9.2, -5.6], "ωB97M(2)": [-16.6, -11.3, -7.6], "CCSD(T)": [-16.9, -11.6, -7.8]}}}}, "simulated_growth": {"about": "Simulated every 25 °C. Growth is the metal's atoms a nm² in the last cycle, and counts from 0.15. It's unlimited, as in chemical vapour deposition, if it's over 30 or if a dose of the precursor by itself still deposits over a quarter as much after 200 to 1,900 s of it, on the shared steps, which lack any traps or routes that this cycle's add. That deposit may then still be changing, by tenfold or more. What one reactant deposits otherwise is named at about that share, and etching is a net loss of the metal. Such rates assume an endless supply of gas. Self-limited growth needn't be saturated, since the cycle may clear the residues that stop a reactant by itself. A window is where growth is self-limited, the metal's share of the deposit is within 9 at.% of the film's, the precursor doesn't go on depositing with its residues, and no foreign solid is named. One is named only if it's favoured at the end of every dose (in unlimited growth, of the precursor's), among the elements and the incomplete set of compounds, nearly all binary, that were calculated. The face also has to hold over one atom a nm² of each of its foreign elements, even if only in whole ligands, so a solid may be favoured within a window too. Of several, the one that gains most for each of its atoms is named, though another may be more stable. All four functionals put every checked deposition from a halide, a carbonyl or RuO4 too far uphill, by about half of its enthalpy's mean size, so a lack of growth, or etching, may be false even where they agree.", "doubt": "With no Hubbard U, rev-vdW-DF2 forms CoO from its elements with a static energy of -1.58 eV, 32% less in size than r²SCAN+rVV10's -2.33, so it may miss an oxide. As the precursor lands, a ligand already lets go of much of its hold on the metal, so its binding includes that, and its first barriers aren't those of the whole molecule. Whether a search finds such a form is partly chance, and can make similar precursors' binding differ by over 2 eV. The precursor's carbon has no sink in the model's main runs, so any that stays shuts the face, and limits the growth by assumption. A lack of deposition by the precursor alone, or a window's upper end, is therefore no sign that it's stable. In the other limit, if its carbon can also become graphite with no barrier, which may be too easy, the precursor alone first goes on depositing at 175 °C in rev-vdW-DF2. Only bare C atoms and chains become graphite, so any other fragments can jam the face, and delay that by over 100 K. Near or below the simulated amounts of C*, DFT's layers rebuild the face or react, so their saturation is unsure, and a real face may go on reacting.", "rev-vdW-DF2": {"outcomes": {"50 to 650 °C": "no growth of Co, with solid C favoured"}, "°C": [100, 150, 200, 250, 300, 350, 400], "Co in a cycle": [0, 0, 0, 0, 0, 0, 0], "Co from the precursor alone, with no sink for its carbon": [0, 0.0053, 0, 0, 0, 0, 0], "Co from the precursor alone, if its residues can form solids, and its carbon graphite, with no barrier": [0, 0.031, 1.4, 28, 280, 1900, 8900], "C left in broken ligands by its first dose": [12, 11, 11, 14, 13, 12, 12], "at_400_°C_where_the_cycles_give_no_growth": {"left_on_each_nm2": {"C*": 14, "C2*": 0.068}, "most_limiting_step": "The face is still slowly filling with C, of which the doses remove less than they bring."}}, "r²SCAN+rVV10": {"outcomes": {"50 to 650 °C": "no growth of Co, with solid C favoured"}, "°C": [100, 150, 200, 250, 300, 350, 400], "Co in a cycle": [0, 0, 0, 0, 0, 0, 0], "Co from the precursor alone, with no sink for its carbon": [0.014, 0.0075, 0, 0, 0, 0, 0], "Co from the precursor alone, if its residues can form solids, and its carbon graphite, with no barrier": [0.014, 0.025, 0.29, 2.1, 17, 21, 8.3], "C left in broken ligands by its first dose": [5.4, 10, 12, 12, 11, 10, 9.0], "at_400_°C_where_the_cycles_give_no_growth": {"left_on_each_nm2": {"C2*": 4.2, "C*": 0.51, "CHCC*": 0.3, "O*": 0.24}, "most_limiting_step": "Co(acac)3* → Co(acac)2* + acac*, in the dose and purge of Co(acac)3. Its barrier on the bare face is 0.40 eV. Made ten times faster both ways, it raises the growth a few cycles later from 1.4e-08 to 1.2e-07, the most of 46 tried that pile up no residue. Over the last 20 of 200 more cycles the mean growth is 4.4e-08 with that haste, and 4.8e-09 without."}}, "optB88-vdW": {"outcomes": {"50 to 650 °C": "no growth of Co, with solid C favoured"}, "°C": [100, 150, 200, 250, 300, 350, 400], "Co in a cycle": [0, 0, 0, 0, 0, 0, 0], "Co from the precursor alone, with no sink for its carbon": [0, 0, 0, 0, 0, 0, 0], "Co from the precursor alone, if its residues can form solids, and its carbon graphite, with no barrier": [0.0068, 0.15, 5.7, 88, 420, 65, 2.2], "C left in broken ligands by its first dose": [11, 11, 12, 12, 11, 10, 12], "at_400_°C_where_the_cycles_give_no_growth": {"left_on_each_nm2": {"C*": 12, "C2*": 0.28}, "most_limiting_step": "The face is still slowly filling with C, of which the doses remove less than they bring."}}, "RPBE": {"outcomes": {"50 to 650 °C": "no growth of Co"}, "°C": [100, 150, 200, 250, 300, 350, 400], "Co in a cycle": [0, 0, 0, 0, 0, 0, 0], "Co from the precursor alone, with no sink for its carbon": [0, 0, 0, 0, 0, 0, 0], "Co from the precursor alone, if its residues can form solids, and its carbon graphite, with no barrier": [0, 0, 0, 0, 0, 0, 0], "C left in broken ligands by its first dose": [0, 0, 0, 0, 0, 0, 0], "at_400_°C_where_the_cycles_give_no_growth": {"left_on_each_nm2": {}}}, "rev-vdW-DF2, if every adsorbate crowds every other": {"50 to 650 °C": "no growth of Co, with solid C favoured"}}, "one_simulated_cycle": {"about": "Cycle 100 of rev-vdW-DF2's simulation at 400 °C, on each nm². Only the largest amounts are given.", "doses": [{"dose": "Co(acac)3", "gases_given_off_less_taken_up": {}, "left_after_its_purge": {"C*": 14, "C2*": 0.068}}, {"dose": "CH3CH(CH3)OH", "gases_given_off_less_taken_up": {"H2(g)": 0.2, "CH3CH(CH3)OH(g)": -0.2, "CH3C(CH3)O(g)": 0.19}, "left_after_its_purge": {"C*": 14, "C2*": 0.068}}]}, "simulated_window_up_to_400_°C": {"rev-vdW-DF2": "none", "r²SCAN+rVV10": "none", "optB88-vdW": "none", "RPBE": "none", "agreement": "No functional has one.", "rev-vdW-DF2, if every adsorbate crowds every other": "none"}}